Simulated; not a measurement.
{"formula": "CdSb2", "space_group": "I4_122", "property": "piezoelectric response", "method": {"name": "r²SCAN+rVV10, from the Berry phases and stresses of strained cells, the Born charges and the vibrations at Γ, at 0 K, with the response to a field in r²SCAN", "program": "dft", "known_error": "In our tests of r²SCAN on three crystals like wurtzite, d₃₃ was 2 to 20% from the measured one, and a soft crystal's coefficients, or those whose electrons' and atoms' parts largely cancel, can be much further off."}, "notes": ["The coefficients are the independent ones of one domain, in Voigt's notation, with x along a and y in the plane of a and b. e is for a held strain, and d for a free crystal.", "The values leave out spin–orbit coupling."], "caution": "The crystal's structure or ground state is in some doubt; see the notes after the results.", "values": {"largest_longitudinal_e_C_per_m2": 0.0, "largest_longitudinal_d_pC_per_N": 0.0, "largest_shear_d_pC_per_N": 6.4, "size_of_hydrostatic_d_pC_per_N": 0.0, "largest_longitudinal_g_mV_m_per_N": 0.0, "largest_thickness_coupling_k2_percent": 0.0, "largest_shear_thickness_coupling_k2_percent": 0.2, "largest_clamped_film_e31f_C_per_m2": 0.19, "largest_harvesting_figure_GPa": 0.1, "e_C_per_m2": {"e14": -0.17}, "d_pC_per_N": {"d14": -6.4}, "elastic_constants_GPa": {"C11": 41.3, "C12": 33.7, "C13": 28.7, "C33": 67.2, "C44": 26.4, "C66": 28.6}}, "structure": {"cell": {"a": 8.652, "c": 5.04}, "sites": [["Cd", "4a", 0, 0, 0], ["Sb", "8f", 0.4569, 0.25, 0.125]], "relaxed_in": "r²SCAN+rVV10", "starting_structure": "a calculated one from the Alexandria database"}, "ground_state": {"method": "r²SCAN+rVV10", "program": "dft", "energy_above_hull_meV_per_atom": 20, "magnetic_order": "none"}, "notes_on_the_results": {"notes": ["Its symmetry allows a shear response alone, and no longitudinal one. Of e₁₄, +0.03 comes from the electrons with the atoms held, and −0.20 from the atoms' shifts, to which the vibration at 136 cm⁻¹ (78% Sb and 22% Cd, by kinetic energy) gives −0.35.", "A plate's most nearly longitudinal thickness vibration has a coupling k² of under 0.1%, however the plate is cut. A shear thickness vibration's k² is up to 0.2%, with the normal along (x, y, z) = (0.60, 0.60, 0.53). Its motion is along (x, y, z) = (0.71, −0.71, 0.00), with an e of 0.08 C/m² in size and a stiffness at zero field of 10.3 GPa. The static permittivity along that normal is 26.6.", "In a film that its substrate holds in the plane, the transverse coefficient e₃₁,f, which is the charge on its faces for a stretch in the plane, is up to 0.19 C/m² in size, with the film's normal along (x, y, z) = (0.44, 0.88, 0.17). With that normal, e₃₁,f is +0.19 C/m² for a stretch along (x, y, z) = (0.61, −0.43, 0.67), against −0.13 for one across that. Of the +0.19, −0.03 comes from the electrons with the atoms held, and +0.22 from the atoms' shifts, to which the vibration at 136 cm⁻¹ (78% Sb and 22% Cd, by kinetic energy) gives +0.39. The harvesting figure e₃₁,f²/ε is up to 0.1 GPa, with the normal along (x, y, z) = (0.44, 0.88, 0.17), where the film's relative permittivity is 27.1.", "The largest shear coefficient of any cut is 6.4 pC/N in size, with the field along any direction normal to c, and the shear in the plane normal to the field. The crystal isn't polar, so an equal pressure on all sides gives no polarisation.", "The remaining notes are on the crystal's structure and ground state.", "In r²SCAN+rVV10, a gap as narrow as this crystal's is often half the real one, or less."]}, "run_times": {"this_property": ["r²SCAN+rVV10 finite-difference Γ-point phonons with their ground state (6 atoms, 180 k-points): 34 s on 16 vCPUs (AMD EPYC).", "r²SCAN DFPT permittivity and Born charges with their ground state (6 atoms, 180 k-points, 1,215-point k-mesh for the density and further k-points of its own for the field's response): 44 s on 16 vCPUs (AMD EPYC).", "r²SCAN+rVV10 single point with Berry-phase polarisation (6 atoms, 9×9×9 k-mesh): 69 s on 4 vCPUs (AMD EPYC).", "r²SCAN+rVV10 single point with Berry-phase polarisation, 4 runs (6 atoms, 9×9×9 k-mesh): 43 to 72 s each on 16 vCPUs (AMD EPYC), summing to 3.5 min.", "Together these used 82 vCPU-minutes."]}}